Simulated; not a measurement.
{"series": "The residual resistivity of amorphous Ru–Al–C with Ru:Al about 3:2", "what_changes": "the share of C", "about": "These values are gathered from the members' own records, and the series may have further members that aren't given here. A pair of members is compared in the methods that have both. The methods disagree on it if two put it in opposite orders, each by more than any stated margin, and it's otherwise too close to tell if one is within that margin. Signs are counted likewise. A percentage is null where the mean size is within the margin. Agreement between methods doesn't show that they're right.", "quantities": [{"quantity": "the residual resistivity, in µΩ·cm", "methods_and_checks": ["The Kubo–Greenwood formula on plane-wave DFT in VASP, with our own extrapolation from an added scattering rate η to none, in three glasses of about 140 atoms that a learned potential quenched, with their atoms at rest after relaxations by a learned potential and then PBEsol. The cells' scatter leaves a value unsure by several per cent or more, in all the methods alike, so close members' order is unsure. We haven't tested the size of the glass's cell, or the speed of its quench. This method missed its lab check on glasses. r²SCAN (or PBEsol, for one with moments) was off by a factor of 1.5 on average, where our limit for passing is 1.35, against the measured resistivities of 14 amorphous alloys of transition metals with Si, Al or N. It was too low for 12 of them, and sevenfold too low for the richest in Si. It also put two of Ti with Si in the wrong order, among three pairs that differ only in composition. All were of two elements, only one had N, and none had Cu, Ru, Rh, Ir, B, C, O or two transition metals."], "members": [{"member": "10.0 at.% C", "r²SCAN": 214.0, "PBEsol": 201.0, "LDA": 199.0}, {"member": "25.0 at.% C", "note": "Up to 10 of a cell's light atoms ended within 1.6 Å of another, and so are bonded to each other.", "r²SCAN": 283.0, "PBEsol": 265.0, "LDA": 262.0}, {"member": "40.0 at.% C", "note": "Above about 300 µΩ·cm, localisation and the functionals' too small gaps matter, so the true value may be far higher. Up to 38 of a cell's light atoms ended within 1.6 Å of another, and so are bonded to each other. A relaxation stopped early, with forces of up to 0.12 eV/Å and pressures of up to 0.1 GPa.", "r²SCAN": 395.0, "PBEsol": 370.0, "LDA": 367.0}], "agreement": {"margin": 10.0, "all methods": {"on_each_member's_sign": {"agree": 3, "disagree": 0}, "on_each_pair's_order": {"agree": 3, "disagree": 0}}, "PBEsol against r²SCAN": {"on_each_member's_sign": {"agree": 3, "disagree": 0}, "on_each_pair's_order": {"agree": 3, "disagree": 0}, "mean_difference": -18.7, "mean_absolute_difference_as_percent_of_the_mean_size": 6.3, "mean_absolute_difference_in_changes_between_members_as_percent_of_their_mean_size": 6.6}, "LDA against r²SCAN": {"on_each_member's_sign": {"agree": 3, "disagree": 0}, "on_each_pair's_order": {"agree": 3, "disagree": 0}, "mean_difference": -21.3, "mean_absolute_difference_as_percent_of_the_mean_size": 7.2, "mean_absolute_difference_in_changes_between_members_as_percent_of_their_mean_size": 7.2}}}]}